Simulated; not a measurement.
{"formula": "BaMgTe2", "space_group": "Pnma", "property": "point defect", "of": {"defect": "La on Ba's site"}, "method": {"name": "r²SCAN+rVV10 supercell at one k-point, searched from several starting structures in PBEsol, corrected for its size, and set against HSE06's band edges", "program": "VASP 6.6.1, with our DFT code for the band edges and the permittivity, and pydefect 0.10.1 for the correction"}, "notes": ["Charges from +1 to −1 were calculated, in a supercell of 64 atoms whose images lie 12.2 Å apart. There, at one mean-value k-point, away from Γ, VASP relaxed 13 defect structures with PBEsol, and then, with r²SCAN+rVV10, the best at each charge that the defect held. A relaxation stops, often at its first step in the second functional, once it is predicted to gain under 4 meV more in the first or 8 meV in the second, and that gain is counted. One that runs out of steps may have up to 50 meV left. The size correction (after Kumagai and Oba) uses a static permittivity of 11 to 25 by axis.", "Only the nearest neighbours are listed, so longer bonds may be left out.", "The remaining notes are on the crystal's structure and ground state.", "The gap in r²SCAN+rVV10 is typically 20 to 30% too narrow, by our tests.", "With spin–orbit coupling a gap in r²SCAN+rVV10 is usually too narrow, so it needn't be nearer the real one than the gap without."], "caution": "Some of these results are doubtful; see the notes after them.", "values": {"host_band_gap_eV": 1.95, "stable_charges": [1, 0], "transition_levels": [{"charges": "+1/0", "above_valence_band_eV": 1.93, "below_conduction_band_eV": 0.02, "kind": "shallow donor"}], "formation_energy_with_fermi_level_at_valence_band_top_eV": {"+1": -1.41, "0": 0.52, "-1": 2.88}, "formation_energy_with_fermi_level_in_mid_gap_eV": -0.43, "growth_for_these_energies": {"favours_the_defect": "most", "chemical_potentials_from_elements_at_0_K_eV": {"La": -1.64, "Ba": -2.19}, "in_equilibrium_with": ["the phases into which the crystal would decompose, in its place", "elemental Mg", "solid MgTe from the Materials Project", "solid Ba₂MgTe₃ from Alexandria", "solid BaLa₂Te₄ (structure by analogy)"]}}, "structure": {"cell": {"a": 8.009, "b": 4.632, "c": 14.987}, "sites": [["Ba", "4c", 0.1248, 0.25, 0.1408], ["Mg", "4c", 0.4112, 0.25, 0.8927], ["Te", "4c", 0.1259, 0.25, 0.7535], ["Te", "4c", 0.2201, 0.25, 0.4765]], "relaxed_in": "r²SCAN+rVV10", "starting_structure": "a calculated one from the Alexandria database"}, "ground_state": {"method": "r²SCAN+rVV10", "program": "our DFT code", "energy_above_hull_meV_per_atom": 37, "magnetic_order": "none"}, "notes_on_the_results": {"notes": ["Aligned by the mean electrostatic potential, HSE06's valence-band top lies 0.27 eV below r²SCAN+rVV10's, and its conduction-band bottom 0.14 eV above r²SCAN+rVV10's, whose gap is 1.55 eV with the supercell's settings. These values leave out spin–orbit coupling, which narrows the ground state's gap by 0.12 eV. Unless it is said below, a deep level stays put while those edges move, so its depth changes by that edge's shift.", "The level (+1/0) is shallow: no deeper state of its electron was found by a search that began in PBEsol, and a hydrogen-like model with a calculated band mass of 0.41 free-electron masses binds it by roughly 0.016 eV. No negative state was found to be stable in the gap (though the crossing (+1/−1) lies only 0.20 eV inside the conduction band).", "At a charge of +1, it has 7 Te at 3.29 to 3.55 Å, where Ba had 7 Te at 3.45 to 3.69 Å.", "At a charge of −1 it or the atoms near it can rearrange, but the best such structure that was found misses being stable by 0.41 eV where it comes nearest: it has 6 Te at 3.28 to 3.46 Å and 2 Mg at 3.62 to 3.65 Å, where Ba had 7 Te at 3.45 to 3.69 Å (of which 1 Te is now 4.06 Å away), and lies 0.4 Å off the site, and 2 Mg atoms have moved 0.7 Å towards the defect's site.", "These energies put the crystal 37 meV per atom above its competing phases of other formulas, so it is taken as level with them, which narrows the chemical potentials' range or fixes them.", "Where La has a partly filled d or f shell, its levels are less sure, since r²SCAN misplaces such a shell. At a charge of −1 the extra electrons spread widely from each of the search's usual starting structures that settled in PBEsol, whose conduction band lies too low. So four distorted starting structures were relaxed again at a k-point where that band lies 0.38 eV higher. The lowest structure that kept those electrons localised was relaxed in r²SCAN+rVV10 at the usual k-point, and kept them there too.", "With the Fermi level less than 1.41 eV above the valence-band top its energy is below zero, so it would form until it had pushed the Fermi level back."], "on_the_method": {"known_error": "Twenty donors' levels were 0.15 eV from measured ones on average, but the seven deeper than 0.1 eV were 0.4 off and the worst 1.4; formation energies were 0.5 eV off for Schottky and Frenkel pairs, nearly all in halides, and a like calculation of neutral oxygen vacancies was 0.8 eV off."}}, "run_times": {"this_property": ["Our DFT code, r²SCAN single point, 2 runs (16 atoms): 25 s (24 k-points) and 34 s (72 k-points) on 4 vCPUs (Intel Xeon).", "Our DFT code, r²SCAN single point with band energies (16 atoms, 24 k-points, bands at 86 k-points): 40 s on 4 vCPUs (Intel Xeon 6975P-C).", "Our DFT code, r²SCAN single point with band energies (16 atoms, 24 k-points, bands at 7 k-points): 5 s on 16 vCPUs (AMD EPYC).", "Our DFT code, HSE06 single point (16 atoms, 30 k-points): 90 s on 32 vCPUs (AMD EPYC).", "Our DFT code, r²SCAN single point with band energies (16 atoms, 32 k-points, bands at 4 k-points): 21 s on 4 vCPUs (AMD EPYC).", "Our DFT code, r²SCAN DFPT Γ-point phonons, permittivity and Born charges with their ground state (16 atoms, 30 k-points, further k-points of its own for the field's response): 86 s on 16 vCPUs (AMD EPYC).", "pydefect, finite-size charge corrections, 17 runs: 2 to 3 s each on 4 vCPUs, summing to 46 s.", "Its runs, timed or not, include those on the perfect crystal, and any on an element, but not those behind its hull of competing phases."]}}